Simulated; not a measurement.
{"material": "amorphous Sb₁₉S₇₆Se₅", "family": "infrared chalcogenide glasses", "design": {"base": "S", "second": "Sb", "second_percent": 19, "third": "Se", "third_percent": 5, "fourth": null, "fourth_percent": 0}, "nominal_atomic_percent": {"S": 76.0, "Sb": 19.0, "Se": 5.0}, "method": "One cell of this glass. A learned potential (a NEP) made a melt of about 100 atoms at 1400 K. The DFT code then cooled it on r²SCAN+rVV10's own forces, from 1200 to 300 K at 14 K/ps under 0.3 GPa, at Γ, with large-core PAW datasets, a cutoff of 300 eV, a smearing of 0.15 eV, steps of 7 fs and a loose convergence of the electrons. It then relaxed the atoms and the volume at 0 K, with its usual datasets. One cell's values scatter about the glass's. The load was chosen to bring six trial glasses near their measured densities when a learned potential cooled them. So fast a quench leaves more disorder than a real glass has, and the composition may really crystallise or unmix. The DFT code calculated the cells in r²SCAN+rVV10 at Γ, without spin. A cell counts as relaxed if no force is over 0.15 eV/Å. A learned potential proposes how the ions follow a strain or a field, and directions in which it slides are pinned. That can leave one cell's modulus a fifth too high. The moduli are Voigt's averages, an upper bound. Neighbours are counted within 0.4 Å of the sum of their covalent radii but not across four-membered rings, and their means are over the atoms. The mean bond length averages each kind of bond's median. The formation energy is from the elements' crystals, in the same build and at the same cutoff but on their own k-meshes, with no correction. The electrons' responses are plain r²SCAN's. ε∞ and the Born charges are by perturbation theory, on a shifted 2×2×2 mesh. The spectrum is the DFT code's, of independent electrons on a 2×2×2 mesh, with the empty bands raised by HSE06's shift. Tauc's line is fitted where α is 100,000 to 400,000 per cm. The index is at 1550 nm, from that spectrum alone. The index leaves out the defects' absorption, below the Tauc gap or under 0.25 eV in r²SCAN. From that cut up to the foot of the range of Tauc's fit, or to 0.2 eV above the cut if that is higher, ε₂ is capped by a curve of Tauc's form, (1 − cut/E)², which is scaled to meet the spectrum there, so that ε₂ falls to zero with no step. That shape is a choice. The cut, and the share of ε₂ that the cap keeps, are the whole glass's. A nearly gapless cell's index can be a fifth from the others'.", "check_against_measurements": "None of these values has been checked against measurements.", "atoms_in_the_cell": {"S": 78, "Sb": 20, "Se": 5}, "density_g_per_cm3": 3.081, "youngs_modulus_gpa": null, "mean_coordination": 2.194, "mean_bond_length_angstrom": 2.299, "formation_energy_ev_per_atom": -0.053, "static_dielectric_constant": 8.215, "refractive_index": 2.364, "tauc_gap_ev": 2.065, "bulk_modulus_gpa": null, "shear_modulus_gpa": null, "electronic_dielectric_constant": 5.822, "hse06_gap_between_levels_at_gamma_ev": 2.057, "failures": [], "structure_relaxed_by_dft": {"cubic_cell_side_angstrom": 14.217, "positions_angstrom": {"S": [[7.207, 5.085, 9.051], [0.201, 12.741, 6.943], [3.091, 5.537, 13.182], [5.652, 6.122, 4.593], [5.083, 0.162, 6.527], [0.556, 1.955, 5.917], [13.425, 12.593, 12.965], [3.605, 13.928, 7.918], [13.209, 8.35, 7.288], [3.985, 2.529, 11.797], [8.519, 5.862, 10.477], [10.246, 10.482, 3.584], [10.833, 0.18, 3.449], [12.311, 2.504, 13.221], [2.489, 13.515, 4.167], [1.58, 4.524, 14.203], [0.618, 6.7, 9.957], [4.163, 12.228, 8.928], [5.364, 12.786, 14.187], [9.571, 4.424, 5.017], [2.893, 5.791, 6.882], [7.428, 5.977, 12.217], [3.575, 9.074, 4.338], [4.678, 5.437, 0.266], [6.833, 8.882, 9.305], [6.423, 1.488, 1.131], [3.716, 0.482, 11.623], [1.538, 3.322, 9.759], [13.134, 7.192, 11.008], [12.842, 4.388, 3.961], [3.483, 3.943, 6.437], [1.598, 10.059, 8.763], [8.946, 13.735, 3.837], [11.285, 8.148, 7.993], [5.298, 8.5, 12.164], [10.655, 12.67, 10.811], [14.121, 5.721, 0.058], [0.374, 7.429, 1.086], [13.197, 9.818, 5.811], [3.38, 10.597, 7.903], [0.317, 1.888, 2.175], [11.035, 6.43, 1.675], [10.996, 0.477, 1.41], [3.857, 6.452, 8.612], [5.092, 7.254, 1.148], [7.45, 13.782, 9.356], [7.82, 11.099, 12.813], [7.335, 6.202, 7.363], [7.161, 7.922, 12.826], [6.701, 12.834, 12.62], [6.678, 9.732, 2.3], [10.923, 4.184, 8.65], [6.534, 11.258, 5.645], [8.789, 3.316, 3.49], [12.069, 13.461, 9.592], [0.229, 7.116, 3.109], [7.396, 2.512, 11.637], [8.405, 1.692, 6.701], [11.929, 9.737, 2.65], [10.388, 8.74, 11.686], [9.336, 2.297, 10.938], [2.251, 13.58, 0.481], [12.693, 11.644, 6.588], [10.919, 0.308, 8.233], [9.122, 3.627, 0.135], [10.846, 11.492, 14.124], [9.873, 7.857, 0.765], [6.396, 13.669, 1.509], [0.65, 12.644, 11.505], [12.214, 3.276, 10.006], [0.861, 9.298, 12.377], [3.411, 1.048, 3.68], [5.693, 9.878, 10.659], [0.93, 1.357, 9.422], [8.871, 11.186, 0.369], [9.745, 11.336, 9.49], [3.596, 3.283, 9.917], [12.184, 4.922, 7.199]], "Sb": [[0.108, 14.027, 4.823], [9.062, 12.936, 7.7], [8.317, 1.402, 13.628], [5.505, 7.955, 7.398], [12.129, 9.286, 10.042], [11.664, 9.154, 13.767], [11.599, 3.123, 5.677], [7.447, 1.436, 4.476], [2.632, 1.597, 1.367], [3.744, 6.917, 3.205], [2.293, 8.419, 10.551], [11.279, 2.946, 1.181], [8.532, 8.684, 3.507], [10.855, 4.055, 11.954], [5.077, 10.933, 3.678], [0.023, 12.865, 1.141], [6.442, 1.432, 8.198], [0.914, 3.466, 4.007], [12.053, 7.489, 3.734], [1.254, 0.792, 11.805]], "Se": [[2.395, 10.739, 13.133], [5.162, 4.023, 4.726], [7.793, 9.46, 5.921], [0.793, 10.563, 2.106], [2.845, 9.989, 1.098]]}}, "notes_on_the_results": {"why_null": "Values of youngs_modulus_gpa, bulk_modulus_gpa and shear_modulus_gpa that aren't known to be sound are left out."}, "run_times": ["melt and quench on a learned NEP in LAMMPS, and an anneal on PET-MAD-S 1.6, of which only 4 hot melts are used here, 6 runs (97 to 103 atoms): 1,372 to 2,031 s each on 4 vCPUs (AMD EPYC).", "r²SCAN+rVV10 dynamics in the DFT code, for one of a quench's four stages, 16 runs (97 to 103 atoms): 267 to 390 s each on one H100.", "r²SCAN+rVV10 relaxation, 4 runs (97 to 103 atoms): 55 to 143 s each on 8 vCPUs (AMD EPYC).", "r²SCAN optical spectrum and HSE06 levels in the DFT code, 4 runs (97 to 103 atoms): 60 to 663 s each on 16 vCPUs (AMD EPYC, Intel Xeon).", "r²SCAN+rVV10 elastic constants in the DFT code, with the ions' moves proposed by the learned potential PET-MAD-S 1.6, 4 runs (97 to 103 atoms): 411 to 528 s each on 16 vCPUs (Intel Xeon).", "r²SCAN response to a field in the DFT code, 4 runs (97 to 103 atoms): 15 to 18 s each on one H100.", "r²SCAN+rVV10 force constants in the DFT code, along moves proposed by the learned potential PET-MAD-S 1.6, 4 runs (97 to 103 atoms): 122 to 186 s each on 16 vCPUs (AMD EPYC, Intel Xeon)."]}